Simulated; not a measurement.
{"conductor": "Cu (fcc)", "boundary": "Σ19 (331)[1-10] symmetric tilt boundary", "disorientation_deg": 26.5, "guest": "Si", "series": ["The resistance that guests add to the Σ19 (331)[1-10] symmetric tilt boundary of Cu (fcc)", "The resistance that Si adds to conductors' grain boundaries"], "method": "Landauer transmission at zero bias between two semi-infinite perfect crystals, from plane-wave PAW DFT in our DFT code, in r²SCAN, PBEsol and LAK (the meta-GGA of Lebeda, Aschebrock and Kümmel), all on one structure. The junction's potential comes from a slab of 130 atoms, with about 15 Å or more of each crystal, k-points that span 38 Å or more, a Gaussian smearing of 0.1 eV and no search for lower electronic states. Each crystal's potential comes from a bulk run of its own. The plane waves fade out smoothly around 450 eV in r²SCAN, 360 eV in PBEsol and 570 eV in LAK. The conductance per area, G, is averaged over the electrons' energies at 300 K, with the atoms at rest, and is summed over 1,174 inequivalent k-points in r²SCAN, which the program refined. With G₁ and G₂ the perfect crystals' ballistic conductances, the specific resistance is 1/G − (1/G₁ + 1/G₂)/2, a formula that takes the arriving electrons' directions to be randomised. 1 fΩ m² is 10⁻¹⁵ Ω m². Those sizes and methods are of the cell with 3.59 guests per nm². The clean boundary has the same cutoffs, in its own repeat.", "structure_found_by": "The clean boundary is flat, ordered and at 0 K. 4,883 trials on interatomic potentials, ranked by the learned potential PET-MAD, proposed its forms. r²SCAN relaxed the best in a periodic bicrystal, whose boundaries are about 12 Å apart, and this is the lowest that ended soundly, or the simplest that ties with it. It was then set between two perfect crystals at r²SCAN's lattice, which were held at the offset of that bicrystal's grains, and r²SCAN relaxed the 24 Å between them again, in a slab with about 7 Å or more of each. At 0.9 guests per nm², a learned potential proposed the guest's sites, r²SCAN relaxed 7 of them, and the lowest sound one was taken. Each denser cell starts from that site in a smaller repeat, with no new search, so it needn't be the lowest form at its coverage, and whether it would form wasn't calculated. Every cell was relaxed as a bicrystal with guests at one of its two boundaries, whose grains could part and slide, and then between perfect crystals as the clean one was. The guests are an ordered array, and not a random one. The dilute guest had no moment over 0.1 μB, so no cell has spin.", "tests": "On 15 ordered grain boundaries in 11 conductors, 25 Å of each crystal in the slab changed the resistance by at most 0.5%. Relaxing a region about 10 Å thicker around each of those boundaries changed its resistance by at most 2%. As a second code, SIESTA with TBtrans repeated 200 of our smaller ordered boundaries in PBEsol, on the same structures and by the same formula. Of those, 95 had a guest, and 183 were drawn at random. It gave no result on 2 more. Our DFT code's whole resistance differed from SIESTA's by a median 1.3%, and by at most 20%. In seven null tests, in which the guest was the host's own atom in a shaken supercell, the resistance came within 1.5% of the clean boundary's, and our margin for a real change is twice that. Without the refined run, what the guests add in the main method moved by a median 0.2% of the clean boundary's resistance, and by at most 3%, in 51 cells of 19 cases. A null test at copper's coherent twin was then 3.6% off, so without that run the margin is 7% at a boundary that reflects under a tenth.", "lab_check": "We found no usable measurement of what a known amount of an impurity adds to a boundary's resistance. On elemental metals' clean boundaries this method missed its lab check, as in earlier studies, since real polycrystals resisted up to several times as much.", "the_dilute_site": {"about": "In r²SCAN, PBEsol and RPBE, on r²SCAN's structures, scaled to each method's lattice, at a fixed length and at 0 K. A negative energy favours the boundary over the guest's lowest site in the bulk. In 20 tests, twice the area moved such an energy by about 0.04 eV on average (3 to 6% of the mean size), and by 0.2 eV at most. The lab check above isn't of these energies.", "sort": "in place of Cu", "distance_from_the_boundary's_plane_A": 0.96, "segregation_energy_eV": {"r²SCAN": -0.21, "PBEsol": -0.21, "RPBE": -0.19}}, "by_coverage": [{"guests_per_nm2": 0.9, "guests'_spacing_along_their_rows_and_between_those_A": [10.1, 11.0], "doubts": ["Some of these results are doubtful; see the notes after them."], "results": {"r²SCAN": {"specific_resistance_fOhm_m2": 0.26, "conductance_per_fOhm_m2": 0.8892, "perfect_crystal's_ballistic_conductance_per_fOhm_m2": 1.16, "percent_of_channels_reflected": 23.1, "program's_estimate_of_the_k_sum's_error_in_the_conductance_percent": 0.6}, "PBEsol": {"specific_resistance_fOhm_m2": 0.254, "conductance_per_fOhm_m2": 0.8945, "perfect_crystal's_ballistic_conductance_per_fOhm_m2": 1.16, "percent_of_channels_reflected": 22.7, "program's_estimate_of_the_k_sum's_error_in_the_conductance_percent": 0.6}, "LAK": {"specific_resistance_fOhm_m2": 0.272, "conductance_per_fOhm_m2": 0.8783, "perfect_crystal's_ballistic_conductance_per_fOhm_m2": 1.15, "percent_of_channels_reflected": 23.9, "program's_estimate_of_the_k_sum's_error_in_the_conductance_percent": 0.6}}, "clean_boundary's_specific_resistance_fOhm_m2": {"r²SCAN": 0.255, "PBEsol": 0.252, "LAK": 0.264}, "added_resistance_fOhm_m2": {"r²SCAN": 0.005, "PBEsol": 0.002, "LAK": 0.008}, "added_as_percent_of_the_clean": {"r²SCAN": 2, "PBEsol": 1, "LAK": 3}, "agreement": "The change is within our margin of 3% in some of the methods.", "in_r²SCAN": {"guest's_neighbours_within_1.25_times_its_shortest_bonds_A": {"Cu": [2.39, 2.4, 2.4, 2.41, 2.41, 2.41, 2.5, 2.5, 2.53, 2.53]}, "widening_over_the_clean_boundary_A": 0.0, "grains'_slide_from_the_start_A": 0.06, "largest_change_in_a_distance_under_3.5_A_from_the_start_A": 0.05, "guest's_Bader_charge_e": 0.16}, "notes_on_the_results": {"doubts": ["In r²SCAN and PBEsol and LAK this cell or the clean one lacks the second, refined self-consistent run, so their difference is less sure."]}}, {"guests_per_nm2": 3.59, "guests'_spacing_along_their_rows_and_between_those_A": [2.5, 11.0], "doubts": ["Some of these results are doubtful; see the notes after them."], "results": {"r²SCAN": {"specific_resistance_fOhm_m2": 0.364, "conductance_per_fOhm_m2": 0.8141, "perfect_crystal's_ballistic_conductance_per_fOhm_m2": 1.16, "percent_of_channels_reflected": 29.6, "program's_estimate_of_the_k_sum's_error_in_the_conductance_percent": 0.4}, "PBEsol": {"specific_resistance_fOhm_m2": 0.346, "conductance_per_fOhm_m2": 0.8267, "perfect_crystal's_ballistic_conductance_per_fOhm_m2": 1.16, "percent_of_channels_reflected": 28.6, "program's_estimate_of_the_k_sum's_error_in_the_conductance_percent": 0.4}, "LAK": {"specific_resistance_fOhm_m2": 0.387, "conductance_per_fOhm_m2": 0.7981, "perfect_crystal's_ballistic_conductance_per_fOhm_m2": 1.16, "percent_of_channels_reflected": 30.9, "program's_estimate_of_the_k_sum's_error_in_the_conductance_percent": 0.4}}, "clean_boundary's_specific_resistance_fOhm_m2": {"r²SCAN": 0.255, "PBEsol": 0.252, "LAK": 0.264}, "added_resistance_fOhm_m2": {"r²SCAN": 0.109, "PBEsol": 0.094, "LAK": 0.124}, "added_as_percent_of_the_clean": {"r²SCAN": 43, "PBEsol": 37, "LAK": 47}, "agreement": "All 3 methods with a value have it raise the resistance, by 37% to 47%.", "in_r²SCAN": {"guest's_neighbours_within_1.25_times_its_shortest_bonds_A": {"Cu": [2.38, 2.38, 2.38, 2.39, 2.39, 2.39, 2.47, 2.47], "Si": [2.53, 2.53]}, "widening_over_the_clean_boundary_A": 0.02, "grains'_slide_from_the_start_A": 0.24, "largest_change_in_a_distance_under_3.5_A_from_the_start_A": 0.22, "guest's_Bader_charge_e": 0.13}, "notes_on_the_results": {"doubts": ["In r²SCAN and PBEsol and LAK this cell or the clean one lacks the second, refined self-consistent run, so their difference is less sure."]}}], "the_boundary": {"about": "In r²SCAN, for the clean boundary in the periodic bicrystal. A bond joins atoms within 3.05 Å. An atom is disturbed if its neighbours lie, as a root mean square, over a tenth of the shortest bond from their places in either grain.", "lattice_constants_A": [3.576, 3.576, 3.576], "energy_J_m2": 0.893, "excess_volume_A3_per_A2": 0.22, "repeat's_area_A2": 27.9, "the_boundary's_plane_is": "a glide plane", "disturbed_atoms_per_nm2": 43.1, "net_bonds_missing_per_nm2": 21.5, "shortest_distances_A": {"bicrystal": {"Cu–Cu": 2.39}, "bulk": {"Cu–Cu": 2.53}}}, "structure_at_3.59_guests_per_nm2": {"guest's_place_among_the_atoms_between_counted_from_0": 27, "repeat_in_the_plane_A": [[2.5284, 0.0, 0.0], [0.0, 11.0209, 0.0]], "lower_crystal": {"fills_the_heights_below_A": -0.3, "vectors_A": [[-2.5284, 0.0, 0.0], [-1.2642, -5.5105, 0.0], [1.2642, 2.0302, 0.8203]], "atoms_A": [["Cu", 0.0, 2.744, 5.852]]}, "atoms_between_A": [["Cu", 1.264, 10.575, 0.107], ["Cu", 0.0, 5.062, 0.108], ["Cu", 0.0, 1.58, 0.928], ["Cu", 1.264, 7.094, 0.927], ["Cu", 1.264, 3.607, 1.749], ["Cu", 0.0, 9.128, 1.743], ["Cu", 0.0, 5.642, 2.562], ["Cu", 1.264, 0.131, 2.574], ["Cu", 1.264, 7.686, 3.382], ["Cu", 0.0, 2.151, 3.396], ["Cu", 0.0, 9.712, 4.214], ["Cu", 1.264, 4.185, 4.203], ["Cu", 1.264, 0.701, 5.057], ["Cu", 0.0, 6.237, 5.004], ["Cu", 0.0, 2.714, 5.852], ["Cu", 1.264, 8.275, 5.848], ["Cu", 1.264, 4.781, 6.625], ["Cu", 0.0, 10.289, 6.711], ["Cu", 0.0, 6.822, 7.453], ["Cu", 1.264, 1.255, 7.558], ["Cu", -0.001, 3.321, 8.243], ["Cu", 1.264, 8.829, 8.312], ["Cu", 1.264, 5.385, 9.044], ["Cu", -0.001, 10.892, 9.342], ["Cu", 1.264, 1.969, 9.991], ["Cu", -0.001, 7.282, 10.05], ["Cu", -0.001, 3.974, 10.594], ["Si", 1.263, 9.222, 10.654], ["Cu", 1.264, 5.771, 11.688], ["Cu", 1.263, 0.322, 11.758], ["Cu", 1.263, 3.421, 12.591], ["Cu", -0.001, 9.258, 12.673], ["Cu", 1.263, 7.273, 13.509], ["Cu", -0.001, 1.56, 13.504], ["Cu", -0.001, 5.139, 14.023], ["Cu", 1.263, 10.631, 14.327], ["Cu", 1.263, 3.125, 15.054], ["Cu", -0.001, 8.63, 15.147], ["Cu", 1.263, 6.527, 15.853], ["Cu", -0.001, 1.084, 15.942], ["Cu", -0.001, 4.543, 16.672], ["Cu", 1.263, 10.071, 16.77], ["Cu", 1.263, 2.535, 17.544], ["Cu", -0.001, 7.996, 17.536], ["Cu", 1.263, 5.974, 18.337], ["Cu", -0.001, 0.501, 18.387], ["Cu", -0.001, 3.967, 19.173], ["Cu", 1.263, 9.463, 19.186], ["Cu", 1.263, 1.941, 20.01], ["Cu", -0.001, 7.427, 19.99], ["Cu", -0.001, 10.917, 20.827], ["Cu", 1.263, 5.405, 20.816], ["Cu", 1.263, 8.879, 21.639], ["Cu", -0.001, 3.379, 21.644], ["Cu", -0.001, 6.851, 22.458], ["Cu", 1.263, 1.343, 22.464], ["Cu", 1.263, 4.822, 23.283], ["Cu", -0.001, 10.329, 23.281]], "upper_crystal": {"fills_the_heights_above_A": 23.689, "vectors_A": [[2.5284, 0.0, 0.0], [1.2642, 5.5105, 0.0], [-1.2642, -2.0302, 0.8203]], "atoms_A": [["Cu", -0.001, 8.009, 17.536]]}}, "run_times": ["r²SCAN relaxation between two leads, in our DFT code (94 atoms): 16 s on one H200.", "r²SCAN relaxation of a bicrystal and its third vector, in our DFT code, 2 runs (224 atoms): 126 to 224 s each on 32 vCPUs (AMD EPYC, AMD EPYC 9755).", "r²SCAN relaxation between two leads, in our DFT code, in which at least one calculation stopped for want of memory: 978 s on 32 vCPUs (Intel Xeon).", "r²SCAN relaxation between two leads, in our DFT code (376 atoms): 45 s on one H100.", "r²SCAN transmission in our DFT code (520 atoms): 687 s on one H100.", "PBEsol transmission in our DFT code (520 atoms): 616 s on one H100.", "LAK transmission in our DFT code (520 atoms): 2,439 s on one H100.", "r²SCAN transmission in our DFT code, 2 runs (130 atoms): 806 to 1,945 s each on 32 vCPUs (AMD EPYC 9755, Intel Xeon).", "PBEsol transmission in our DFT code, 2 runs (130 atoms): 418 to 1,197 s each on 32 vCPUs (AMD EPYC).", "LAK transmission in our DFT code, 2 runs (130 atoms): 1,317 to 3,593 s each on 32 vCPUs (Intel Xeon).", "r²SCAN relaxation of a bicrystal and its third vector, in our DFT code, 2 runs (56 atoms): 52 to 157 s each on 16 vCPUs (AMD EPYC 9755, Intel Xeon).", "r²SCAN relaxation between two leads, in our DFT code (94 atoms): 122 s on 32 vCPUs (AMD EPYC)."]}